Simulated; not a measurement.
{"step": "Ni(C2H4)Cl* → NiCl* + C2H4*", "face": "Ni(111)", "about": "Part of a network of reactions for the thermal atomic layer deposition of Ni on itself. The slab was cut from the crystal at rev-vdW-DF2's lattice (a = 3.497 Å), and is 6.1 Å thick, with its lowest 50% of atoms held. It's a magnet in rev-vdW-DF2, with up to 0.7 μB on an atom, and the learned potentials that proposed its structures take no spin. In rev-vdW-DF2's tests of this slab with Cl, CO and an adatom, a finer k-mesh than the energies' moved an energy of adsorption by up to 0.01 eV (0.8%), a wider cell (where the site was the same) by 0.007 eV (0.4%), and more held layers by 0.01 eV (0.6%), where the percentages are of those energies' mean size. r²SCAN+rVV10 makes the clean slab a stronger magnet than rev-vdW-DF2 does (0.81 μB an atom against 0.65), and can stand apart on it: counted from CH₄ and H₂, it puts a C atom 0.48 eV higher, against at most 0.13 on the pure metals without spin.", "method": "Plane-wave PAW DFT in our DFT code. rev-vdW-DF2 made the structures and vibrations, from starts that learned potentials proposed, and r²SCAN+rVV10, optB88-vdW and RPBE are single points on those structures. optB88-vdW is close kin to rev-vdW-DF2, so their agreement shows little, and RPBE has no dispersion, so it binds large fragments too weakly. A star marks what is adsorbed. Each fragment is alone in its cell on a clean face, where a film that grows is crowded and rough. Energies are electronic, with no zero-point energy unless they say so. The slab is Ni64, with its lowest 32 atoms held, in a cell of 0.85 nm² by 22.5 Å, with a dipole correction. Its k-mesh is 2×2 shifted for structures and 3×3 shifted for energies, which are extrapolated from a Gaussian smearing of 0.2 eV. Each energy had a search for lower electronic states. rev-vdW-DF2's also tested for a magnet, and the other methods have spin only where it found one. Wavenumbers are with the slab held still, so by the reduced mass the stretch of a bond to one of its atoms is too low, by up to about half where that atom is much the lighter. Reactants and products are each at their lowest found, and apart, from runs that aren't among those timed here. Atoms count as bonded within 1.22 times the sum of their covalent radii plus 0.1 Å, and hollows of different stacking aren't told apart.", "search": "The learned potential PET-MAD began 32 scans, and refined the lowest, which it also tried at 24 other places. Another learned potential climbed from 32 copies of the lowest tops. DFT tried 4 of the lowest paths, and a lower one may exist. Moves between sites and conformers are taken to be faster than the step. One calculator jumped between all these structures, which is the likely cause of any warning on its trajectory's energy.", "known_errors": ["Against 15 barriers of small molecules on Ru, Rh, Ir and NiAl, derived from measurements (three are those of functionals that match molecular beams, one of them RPBE), the mean absolute error was 0.41 eV (46% of the mean size) in rev-vdW-DF2, 0.50 (55%) in r²SCAN+rVV10, 0.35 (39%) in optB88-vdW and 0.16 (18%) in RPBE. On average rev-vdW-DF2 put the 7 from the gas 0.56 eV (77%) too low, the 5 splittings on the surface 0.29 eV (31%) too low and the 3 recombinations 0.28 eV (22%) too high. In rev-vdW-DF2, 29 differences between them of over 0.2 eV (0.87 on average) were 58% off, and 86% had the right sign. So rev-vdW-DF2 missed our pass mark (0.2 eV and 25%, with differences under 50% off and 85% right in sign). RPBE met it. Trends between faces are barely tested. No measured case had a halogen, a precursor or a large ligand, or was on Mo or a silicide.", "In all 26 whole reactions that were checked against tabulated enthalpies (of metal halides, carbonyls and RuO₄), all four methods put the way from the gaseous precursor to the film too far uphill, by a mean 1.6 to 1.9 eV a molecule (47% to 57% of the mean size). Their spread doesn't show this error, and how it's shared among the steps is unknown.", "A random 162 steps were searched again on PET-MAD alone, about three times as hard and from another seed. In rev-vdW-DF2 its top was over 0.1 eV lower (about 14% of a typical barrier) in 24, and that much higher in 11. Only 10 of the lower ones were converged saddles that lead to the products, and those were at most 0.5 eV lower.", "As a test of the program alone, VASP made r²SCAN+rVV10 single points on the same structures for 1099 steps of smaller fragments without spin. Its barriers differed from our DFT code's by a mean 0.004 eV (0.6% of their mean size), and by at most 0.03."], "outcome": "The top is a saddle that was converged on DFT's forces, with a negative curvature along its mode. DFT relaxations from its two sides gave the structures before and after it. Those could stop at 0.05 eV/Å, so either may be a shelf and no true minimum.", "top_above_the_reactants_eV": {"rev-vdW-DF2": 0.47, "r²SCAN+rVV10": 0.42, "optB88-vdW": 0.51, "RPBE": 0.72, "range": "0.30 eV, 57% of their mean size (0.09 eV without RPBE)"}, "reaction_energy_eV": {"rev-vdW-DF2": 0.35, "r²SCAN+rVV10": 0.32, "optB88-vdW": 0.38, "RPBE": 0.55, "range": "0.23 eV, 58% of their mean size (0.06 eV without RPBE)", "signs": "agree"}, "rates": {"about": "By transition-state theory, at kT/h over the highest in free energy of the top and the two sides, with no tunnelling, diffusion or count of equivalent paths. Where two fragments meet, a constant is per site, and is to be multiplied by both coverages. The adsorbate's atoms vibrate harmonically on a rigid slab, with imaginary modes and those under 50 cm⁻¹ raised to that, which understates the entropy of what is loosely bound.", "°C": [200, 300, 400], "forward": {"rev-vdW-DF2_zero_point_change_to_the_top_eV": -0.06, "rev-vdW-DF2_prefactor_over_the_top_at_300_°C_per_s": "7.2e+11", "log10_rate_constant_per_s": {"rev-vdW-DF2": [7.5, 8.3, 8.8], "r²SCAN+rVV10": [8.1, 8.7, 9.2], "optB88-vdW": [7.1, 7.9, 8.5], "RPBE": [4.8, 6.0, 6.9], "range": [3.3, 2.7, 2.3], "range_without_RPBE": [1.0, 0.8, 0.7]}}, "backward": {"rev-vdW-DF2_zero_point_change_to_the_top_eV": -0.01, "rev-vdW-DF2_prefactor_over_the_top_at_300_°C_per_s": "2.1e+12", "log10_rate_constant_per_s": {"rev-vdW-DF2": [11.1, 11.4, 11.5], "r²SCAN+rVV10": [11.4, 11.6, 11.7], "optB88-vdW": [11.1, 11.3, 11.5], "RPBE": [10.6, 10.9, 11.1], "range": [0.8, 0.7, 0.6], "range_without_RPBE": [0.3, 0.3, 0.2]}}}, "in_rev-vdW-DF2": {"apart": {"Ni(C2H4)Cl*": "Ni to 3 Ni; Cl to 3 Ni", "NiCl*": "Ni to 3 Ni; Cl to 1 Ni", "C2H4*": "C to 1 Ni; C to 3 Ni"}, "along_the_path": {"before": {"eV_against_the_top_on_the_structures_mesh": -0.49, "parting_Ni1–C2_Å": 1.99, "bonded": "Ni to 3 Ni; C to 1 Ni; C to 3 Ni; Cl to 1 Ni"}, "top": {"eV_against_the_top_on_the_structures_mesh": 0.0, "parting_Ni1–C2_Å": 2.69, "bonded": "Ni to 3 Ni; C to 1 Ni; C to 3 Ni; Cl to 1 Ni"}, "after": {"eV_against_the_top_on_the_structures_mesh": -0.07, "parting_Ni1–C2_Å": 3.26, "bonded": "Ni to 3 Ni; C to 1 Ni; C to 3 Ni; Cl to 1 Ni"}}, "at_the_top": {"bonds_to_the_slab_Å": {"Ni1–Ni(s)": [2.22, 2.38, 2.44], "C2–Ni(s)": [1.99], "C5–Ni(s)": [2.09, 2.19, 2.2], "Cl8–Ni(s)": [2.35]}, "own_bonds_Å": {"C2–H3": 1.09, "C2–H4": 1.1, "C2–C5": 1.46, "C5–H6": 1.12, "C5–H7": 1.12, "Ni1–Cl8": 2.18}, "bader_charge_e": -0.48, "bader_charges_e": {"Ni1": 0.3, "C2": -0.16, "H3": 0.04, "H4": 0.04, "C5": -0.27, "H6": 0.03, "H7": 0.04, "Cl8": -0.5}, "work_function_eV": {"clean": 5.33, "with_it": 4.76}, "d_band_centre_of_the_bonded_atoms_when_clean_eV": -1.46, "moment_of_the_cell_μB": {"clean": 41.45, "with_it": 41.56}, "largest_move_of_a_slab_atom_Å": 0.26, "wavenumbers_cm-1": "64i 54 99 104 124 143 211 221 278 306 390 603 736 862 901 1003 1077 1174 1287 1406 2687 2747 2972 3057", "structure_Å": "Ni1 0.00 0.00 1.76; C2 -2.15 -1.55 2.23; H3 -1.40 -2.18 2.71; H4 -2.31 -0.58 2.72; C5 -3.34 -2.22 1.72; H6 -4.31 -1.71 1.97; H7 -3.41 -3.31 1.98; Cl8 0.45 2.04 2.39; Ni(s) -0.97 0.67 -0.13; Ni(s) 0.38 -1.55 0.00; Ni(s) 1.58 0.59 0.01; Ni(s) -2.06 -1.48 0.25; Ni(s) -3.35 -3.65 0.05; Ni(s) -4.60 -1.50 0.06; Ni(s) 0.34 2.75 0.15"}}, "run_times": ["a search for a fragment's poses with the learned potential PET-MAD (72 atoms): 1,145 s on 16 vCPUs (Intel Xeon).", "a search for a step's saddles with the learned potential PET-MAD (72 atoms): 1,691 s on 16 vCPUs (Intel Xeon).", "rev-vdW-DF2 search for a saddle and its ends in our DFT code, with the learned potential PET-MAD choosing the steps, 2 runs (72 atoms): 483 to 2,064 s each on 16 vCPUs (AMD EPYC, Intel Xeon).", "rev-vdW-DF2 relaxation of a slab in our DFT code (64 atoms): 78 s on 16 vCPUs (AMD EPYC).", "rev-vdW-DF2 single point on a slab in our DFT code, with a search for lower electronic states, 3 runs (64 to 72 atoms): 145 to 194 s each on 16 vCPUs (AMD EPYC, Intel Xeon).", "r²SCAN+rVV10 single point on a slab in our DFT code, with a search for lower electronic states, 2 runs (64 to 72 atoms): 550 to 970 s each on 16 vCPUs (Intel Xeon).", "optB88-vdW single point on a slab in our DFT code, with a search for lower electronic states, 2 runs (64 to 72 atoms): 158 to 296 s each on 16 vCPUs (AMD EPYC).", "RPBE single point on a slab in our DFT code, with a search for lower electronic states, 2 runs (64 to 72 atoms): 260 to 316 s each on 16 vCPUs (Intel Xeon).", "searches for saddles and their ends with a learned potential, and not DFT (72 atoms): 13 s on one shared H100.", "rev-vdW-DF2 force constants of an adsorbate by finite differences in our DFT code, 2 runs (72 atoms): 384 to 469 s each on 16 vCPUs (AMD EPYC)."]}